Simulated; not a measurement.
{"formula": "Cs6WCl12", "space_group": "R-3", "property": "Bader charges", "method": {"name": "r²SCAN+rVV10, with Bader's analysis of the density", "program": "our DFT code", "known_error": "In our tests on over 100 crystals, our DFT code's and VASP's mean charges of an element differed by 0.01 e in the median, and by about 0.3 e at most, in perchlorates, where our DFT code's match a calculation with all the electrons."}, "notes": ["Sites are numbered by element in the order of the structure's list, and are given only where an element's atoms differ by 0.05 e or more.", "A Bader charge is not an oxidation state: in a salt it's usually smaller, and in an alloy it also counts how the atoms share the space.", "Our own script averages the atoms' charges, and gives any maximum of the density on a bond between two like atoms of a non-metal or metalloid to those atoms.", "The values leave out spin–orbit coupling."], "caution": "The crystal's structure or ground state is in some doubt; see the notes after the results.", "structure": {"cell": {"a": 12.882, "c": 17.39}, "sites": [["Cs", "18f", 0.0177, 0.281, 0.7394], ["W", "3a", 0, 0, 0], ["Cl", "18f", 0.0159, 0.2503, 0.241], ["Cl", "18f", 0.0446, 0.8819, 0.0767]], "relaxed_in": "r²SCAN+rVV10", "starting_structure": "a calculated one from the Alexandria database"}, "values": {"mean_charges_e": {"Cs": 0.87, "W": 2.44, "Cl": -0.64}, "charges_of_unlike_sites_e": {"Cl1": -0.8, "Cl2": -0.47}, "mean_basin_volumes_Å3": {"Cs": 38.4, "W": 11.0, "Cl": 33.9}}, "ground_state": {"method": "r²SCAN+rVV10", "program": "our DFT code", "energy_above_hull_meV_per_atom": 111, "magnetic_order": "none"}, "notes_on_the_results": {"notes": ["The basins leave out 22% of the cell, where the density is under 0.001 electrons per bohr³.", "The remaining notes are on the crystal's structure and ground state.", "At its size, the gap in r²SCAN+rVV10 is typically 20 to 40% too narrow, by our tests, and can be under half the real one."]}, "run_times": {"this_property": ["Our DFT code, r²SCAN+rVV10 single point with Bader charges (19 atoms, 54 k-points): 18 s on 16 vCPUs (Intel Xeon)."]}}